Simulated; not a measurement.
{"material": "amorphous Si₀.₆Nb₀.₄O₂.₂ on 4H-SiC", "family": "amorphous insulators on GaN and silicon carbide", "design": {"channel": "4H-SiC", "host": "Si", "guest": "Nb", "share": 0.4, "nitrogen": 0}, "what": "one periodic stack of amorphous Si₀.₆Nb₀.₄O₂.₂ and 4H-SiC(0001), with two interfaces", "formula": "Nb12C120H24O78Si138", "method": "Quenched from the melt with the learned potential PET-MAD, and partly relaxed in r²SCAN with the channel's inner planes held. The barriers use this stack's line-up, HSE06 edges for the channel, and dielectric-dependent PBE0 edges for the vibrating glass. The channel is two mirrored halves, whose backs are capped with hydrogen and face each other across a gap.", "check_against_measurements": {"summary": "Barriers for holes were compared with 18 photoemission values from three groups, mostly of simple oxides on GaN. A change of insulator within one group's values was 0.63 eV off, against 1.03 eV for predicting no change, but among the metal oxides alone it was hardly better than predicting no change. Barriers for electrons failed the same check (1.6 eV off, no better than no change), and oxynitrides, the interface's own dipole and the other properties are unchecked.", "properties": {"barrier for holes": {"bar": "missed, with an error in a change of 0.63 eV, where 0.5 was allowed and predicting no change gives 1.03", "least_change_taken_as_resolved": "0.65 eV"}}, "failed": {"barrier for electrons": "an error in a change of 1.63 eV, against a bar of 0.50 and 1.60 for predicting no change"}}, "known_limit": "Against 12 measured cases on GaN and SiC, ten of this method's conduction edges were within about 0.8 eV, as often high as low. MgO's was about 3 eV too low, and that of an oxide of Al and Ti 1.5 eV too high. So a change in the barrier for electrons between insulators was no better than predicting none.", "caveats": ["By our own rule, a cell is partly crystallised if its cations' strongest Bragg peak is over half a perfect crystal's. Glassy ones have 0.15 to 0.4 of it, and some lie between.", "The hybrid's gaps of these glasses can miss those of real films by about 2 eV either way. Silica's is 9.9 eV against a measured 8.9 (Afanas'ev and Stesmans, 2000), and MgO's barriers on GaN are 2.3 eV for holes and 0.1 for electrons, against a measured 1.2 and 2.8 (Supardan and colleagues, 2019)."], "against_photoemission": "This very pair wasn't compared. In the check's SiO₂ on 4H-SiC, the insulator's conduction edge over the channel's valence edge is 0.13 eV above one group's measured value, and the barrier for holes is 0.88 eV above one group's measured value. This design may miss by another amount.", "quench_ps": 13.8, "partly_crystallised": false, "strongest_bragg_peak_of_the_cations": 0.247, "barriers_ev": {"electrons": 0.383, "holes": 3.146}, "r2scan_gap_at_one_k_point_ev": 2.029, "largest_force_left_ev_angstrom": 0.629, "structure_from_learned_potential": {"lattice_angstrom": [[9.228, 5.328, 0.0], [-9.228, 5.328, 0.0], [0.0, 0.0, 45.888]], "sites_fractional": [["Si", 0.0005, 0.4983, 0.5967], ["Si", 0.1609, 0.8333, 0.5974], ["Si", 0.9937, 0.9998, 0.5975], ["Si", 0.1678, 0.335, 0.5945], ["Si", 0.3316, 0.6684, 0.5963], ["Si", 0.3277, 0.1631, 0.5981], ["Si", 0.4982, 0.506, 0.5989], ["Si", 0.6616, 0.8347, 0.5974], ["Si", 0.4899, 0.0003, 0.5994], ["Si", 0.6653, 0.3346, 0.5996], ["Si", 0.8327, 0.6665, 0.5942], ["Si", 0.8376, 0.1728, 0.5979], ["C", 0.1641, 0.6678, 0.584], ["C", 0.3277, 0.9989, 0.5832], ["C", 0.1634, 0.1647, 0.5836], ["C", 0.3342, 0.5027, 0.5827], ["C", 0.497, 0.8372, 0.5836], ["C", 0.4975, 0.3354, 0.5862], ["C", 0.6647, 0.6683, 0.5835], ["C", 0.8289, 0.0016, 0.5842], ["C", 0.6642, 0.1666, 0.5861], ["C", 0.832, 0.497, 0.5835], ["C", 0.9981, 0.836, 0.5828], ["C", 0.0, 0.3345, 0.5817], ["Si", 0.1663, 0.667, 0.5424], ["Si", 0.3324, 0.9996, 0.5425], ["Si", 0.1661, 0.1656, 0.5424], ["Si", 0.3341, 0.5007, 0.542], ["Si", 0.4996, 0.8347, 0.5426], ["Si", 0.4996, 0.3339, 0.5435], ["Si", 0.6657, 0.6668, 0.5423], ["Si", 0.8323, 0.0003, 0.5426], ["Si", 0.666, 0.1664, 0.5435], ["Si", 0.8328, 0.4984, 0.5423], ["Si", 0.0003, 0.8346, 0.542], ["Si", 0.9996, 0.3335, 0.5416], ["C", 0.1667, 0.5, 0.5287], ["C", 0.3333, 0.8333, 0.5287], ["C", 0.1667, 1.0, 0.5287], ["C", 0.3333, 0.3333, 0.5287], ["C", 0.5, 0.6667, 0.5287], ["C", 0.5, 0.1667, 0.5287], ["C", 0.6667, 0.5, 0.5287], ["C", 0.8333, 0.8333, 0.5287], ["C", 0.6667, 1.0, 0.5287], ["C", 0.8333, 0.3333, 0.5287], ["C", 0.0, 0.6667, 0.5287], ["C", 0.0, 0.1667, 0.5287], ["Si", 0.1667, 0.5, 0.4875], ["Si", 0.3333, 0.8333, 0.4875], ["Si", 0.1667, 1.0, 0.4875], ["Si", 0.3333, 0.3333, 0.4875], ["Si", 0.5, 0.6667, 0.4875], ["Si", 0.5, 0.1667, 0.4875], ["Si", 0.6667, 0.5, 0.4875], ["Si", 0.8333, 0.8333, 0.4875], ["Si", 0.6667, 1.0, 0.4875], ["Si", 0.8333, 0.3333, 0.4875], ["Si", 0.0, 0.6667, 0.4875], ["Si", 0.0, 0.1667, 0.4875], ["C", 0.1667, 0.6667, 0.4737], ["C", 0.3333, 0.0, 0.4737], ["C", 0.1667, 0.1667, 0.4737], ["C", 0.3333, 0.5, 0.4737], ["C", 0.5, 0.8333, 0.4737], ["C", 0.5, 0.3333, 0.4737], ["C", 0.6667, 0.6667, 0.4737], ["C", 0.8333, 0.0, 0.4737], ["C", 0.6667, 0.1667, 0.4737], ["C", 0.8333, 0.5, 0.4737], ["C", 0.0, 0.8333, 0.4737], ["C", 0.0, 0.3333, 0.4737], ["Si", 0.1667, 0.6667, 0.4326], ["Si", 0.3333, 0.0, 0.4326], ["Si", 0.1667, 0.1667, 0.4326], ["Si", 0.3333, 0.5, 0.4326], ["Si", 0.5, 0.8333, 0.4326], ["Si", 0.5, 0.3333, 0.4326], ["Si", 0.6667, 0.6667, 0.4326], ["Si", 0.8333, 0.0, 0.4326], ["Si", 0.6667, 0.1667, 0.4326], ["Si", 0.8333, 0.5, 0.4326], ["Si", 0.0, 0.8333, 0.4326], ["Si", 0.0, 0.3333, 0.4326], ["C", 1.0, 0.5, 0.419], ["C", 0.1667, 0.8333, 0.419], ["C", 0.0, 0.0, 0.419], ["C", 0.1667, 0.3333, 0.419], ["C", 0.3333, 0.6667, 0.419], ["C", 0.3333, 0.1667, 0.419], ["C", 0.5, 0.5, 0.419], ["C", 0.6667, 0.8333, 0.419], ["C", 0.5, 1.0, 0.419], ["C", 0.6667, 0.3333, 0.419], ["C", 0.8333, 0.6667, 0.419], ["C", 0.8333, 0.1667, 0.419], ["Si", 1.0, 0.5, 0.3777], ["Si", 0.1667, 0.8333, 0.3777], ["Si", 0.0, 0.0, 0.3777], ["Si", 0.1667, 0.3333, 0.3777], ["Si", 0.3333, 0.6667, 0.3777], ["Si", 0.3333, 0.1667, 0.3777], ["Si", 0.5, 0.5, 0.3777], ["Si", 0.6667, 0.8333, 0.3777], ["Si", 0.5, 1.0, 0.3777], ["Si", 0.6667, 0.3333, 0.3777], ["Si", 0.8333, 0.6667, 0.3777], ["Si", 0.8333, 0.1667, 0.3777], ["C", 0.1667, 0.6667, 0.364], ["C", 0.3333, 0.0, 0.364], ["C", 0.1667, 0.1667, 0.364], ["C", 0.3333, 0.5, 0.364], ["C", 0.5, 0.8333, 0.364], ["C", 0.5, 0.3333, 0.364], ["C", 0.6667, 0.6667, 0.364], ["C", 0.8333, 0.0, 0.364], ["C", 0.6667, 0.1667, 0.364], ["C", 0.8333, 0.5, 0.364], ["C", 0.0, 0.8333, 0.364], ["C", 0.0, 0.3333, 0.364], ["H", 0.1667, 0.6667, 0.3407], ["H", 0.3333, 0.0, 0.3407], ["H", 0.1667, 0.1667, 0.3407], ["H", 0.3333, 0.5, 0.3407], ["H", 0.5, 0.8333, 0.3407], ["H", 0.5, 0.3333, 0.3407], ["H", 0.6667, 0.6667, 0.3407], ["H", 0.8333, 0.0, 0.3407], ["H", 0.6667, 0.1667, 0.3407], ["H", 0.8333, 0.5, 0.3407], ["H", 0.0, 0.8333, 0.3407], ["H", 0.0, 0.3333, 0.3407], ["Si", 0.0014, 0.501, 0.002], ["Si", 0.1704, 0.8369, 0.002], ["Si", 0.9977, 0.0007, 0.9996], ["Si", 0.1629, 0.3353, 0.9974], ["Si", 0.3333, 0.6704, 0.0008], ["Si", 0.3378, 0.1721, 0.9995], ["Si", 0.5068, 0.5111, 0.9982], ["Si", 0.6689, 0.8364, 0.0019], ["Si", 0.4994, 0.9989, 0.0017], ["Si", 0.6647, 0.3362, 0.9997], ["Si", 0.8425, 0.6673, 0.999], ["Si", 0.834, 0.1658, 0.0001], ["C", 0.1671, 0.6683, 0.0153], ["C", 0.336, 0.0056, 0.0148], ["C", 0.1673, 0.1691, 0.0115], ["C", 0.3339, 0.5015, 0.0116], ["C", 0.5013, 0.8334, 0.0151], ["C", 0.5011, 0.3404, 0.0133], ["C", 0.6738, 0.6703, 0.013], ["C", 0.8348, 0.0025, 0.0151], ["C", 0.6675, 0.1688, 0.0126], ["C", 0.8327, 0.4991, 0.014], ["C", 0.0025, 0.8366, 0.0133], ["C", 0.9992, 0.3322, 0.014], ["Si", 0.1669, 0.6669, 0.0556], ["Si", 0.3338, 0.0013, 0.0553], ["Si", 0.1667, 0.1673, 0.0539], ["Si", 0.3333, 0.4998, 0.054], ["Si", 0.5, 0.8331, 0.0555], ["Si", 0.5001, 0.335, 0.0546], ["Si", 0.668, 0.6668, 0.0546], ["Si", 0.8338, 0.0007, 0.0554], ["Si", 0.6671, 0.1673, 0.0546], ["Si", 0.8327, 0.4998, 0.0549], ["Si", 1.0, 0.8339, 0.0548], ["Si", 0.9999, 0.3326, 0.0549], ["C", 0.1667, 0.5, 0.0685], ["C", 0.3333, 0.8333, 0.0685], ["C", 0.1667, 1.0, 0.0685], ["C", 0.3333, 0.3333, 0.0685], ["C", 0.5, 0.6667, 0.0685], ["C", 0.5, 0.1667, 0.0685], ["C", 0.6667, 0.5, 0.0685], ["C", 0.8333, 0.8333, 0.0685], ["C", 0.6667, 1.0, 0.0685], ["C", 0.8333, 0.3333, 0.0685], ["C", 0.0, 0.6667, 0.0685], ["C", 0.0, 0.1667, 0.0685], ["Si", 0.1667, 0.5, 0.1097], ["Si", 0.3333, 0.8333, 0.1097], ["Si", 0.1667, 1.0, 0.1097], ["Si", 0.3333, 0.3333, 0.1097], ["Si", 0.5, 0.6667, 0.1097], ["Si", 0.5, 0.1667, 0.1097], ["Si", 0.6667, 0.5, 0.1097], ["Si", 0.8333, 0.8333, 0.1097], ["Si", 0.6667, 1.0, 0.1097], ["Si", 0.8333, 0.3333, 0.1097], ["Si", 0.0, 0.6667, 0.1097], ["Si", 0.0, 0.1667, 0.1097], ["C", 0.1667, 0.6667, 0.1235], ["C", 0.3333, 0.0, 0.1235], ["C", 0.1667, 0.1667, 0.1235], ["C", 0.3333, 0.5, 0.1235], ["C", 0.5, 0.8333, 0.1235], ["C", 0.5, 0.3333, 0.1235], ["C", 0.6667, 0.6667, 0.1235], ["C", 0.8333, 0.0, 0.1235], ["C", 0.6667, 0.1667, 0.1235], ["C", 0.8333, 0.5, 0.1235], ["C", 0.0, 0.8333, 0.1235], ["C", 0.0, 0.3333, 0.1235], ["Si", 0.1667, 0.6667, 0.1646], ["Si", 0.3333, 0.0, 0.1646], ["Si", 0.1667, 0.1667, 0.1646], ["Si", 0.3333, 0.5, 0.1646], ["Si", 0.5, 0.8333, 0.1646], ["Si", 0.5, 0.3333, 0.1646], ["Si", 0.6667, 0.6667, 0.1646], ["Si", 0.8333, 0.0, 0.1646], ["Si", 0.6667, 0.1667, 0.1646], ["Si", 0.8333, 0.5, 0.1646], ["Si", 0.0, 0.8333, 0.1646], ["Si", 0.0, 0.3333, 0.1646], ["C", 1.0, 0.5, 0.1782], ["C", 0.1667, 0.8333, 0.1782], ["C", 0.0, 0.0, 0.1782], ["C", 0.1667, 0.3333, 0.1782], ["C", 0.3333, 0.6667, 0.1782], ["C", 0.3333, 0.1667, 0.1782], ["C", 0.5, 0.5, 0.1782], ["C", 0.6667, 0.8333, 0.1782], ["C", 0.5, 1.0, 0.1782], ["C", 0.6667, 0.3333, 0.1782], ["C", 0.8333, 0.6667, 0.1782], ["C", 0.8333, 0.1667, 0.1782], ["Si", 1.0, 0.5, 0.2195], ["Si", 0.1667, 0.8333, 0.2195], ["Si", 0.0, 0.0, 0.2195], ["Si", 0.1667, 0.3333, 0.2195], ["Si", 0.3333, 0.6667, 0.2195], ["Si", 0.3333, 0.1667, 0.2195], ["Si", 0.5, 0.5, 0.2195], ["Si", 0.6667, 0.8333, 0.2195], ["Si", 0.5, 1.0, 0.2195], ["Si", 0.6667, 0.3333, 0.2195], ["Si", 0.8333, 0.6667, 0.2195], ["Si", 0.8333, 0.1667, 0.2195], ["C", 0.1667, 0.6667, 0.2332], ["C", 0.3333, 0.0, 0.2332], ["C", 0.1667, 0.1667, 0.2332], ["C", 0.3333, 0.5, 0.2332], ["C", 0.5, 0.8333, 0.2332], ["C", 0.5, 0.3333, 0.2332], ["C", 0.6667, 0.6667, 0.2332], ["C", 0.8333, 0.0, 0.2332], ["C", 0.6667, 0.1667, 0.2332], ["C", 0.8333, 0.5, 0.2332], ["C", 0.0, 0.8333, 0.2332], ["C", 0.0, 0.3333, 0.2332], ["H", 0.1667, 0.6667, 0.2565], ["H", 0.3333, 0.0, 0.2565], ["H", 0.1667, 0.1667, 0.2565], ["H", 0.3333, 0.5, 0.2565], ["H", 0.5, 0.8333, 0.2565], ["H", 0.5, 0.3333, 0.2565], ["H", 0.6667, 0.6667, 0.2565], ["H", 0.8333, 0.0, 0.2565], ["H", 0.6667, 0.1667, 0.2565], ["H", 0.8333, 0.5, 0.2565], ["H", 0.0, 0.8333, 0.2565], ["H", 0.0, 0.3333, 0.2565], ["O", 0.9256, 0.2846, 0.9], ["O", 0.7422, 0.6253, 0.9182], ["Si", 0.0295, 0.3462, 0.6452], ["O", 0.4791, 0.9757, 0.9665], ["Si", 0.4122, 0.289, 0.7043], ["O", 0.8981, 0.5691, 0.8637], ["O", 0.6454, 0.3354, 0.9641], ["O", 0.7447, 0.2385, 0.68], ["O", 0.4689, 0.698, 0.6815], ["O", 0.8612, 0.2087, 0.7857], ["O", 0.3231, 0.849, 0.919], ["Si", 0.4247, 0.8982, 0.7635], ["O", 0.2644, 0.8452, 0.7763], ["O", 0.6873, 0.7895, 0.8034], ["Si", 0.5738, 0.5554, 0.9282], ["O", 0.0747, 0.3596, 0.6788], ["O", 0.6248, 0.9616, 0.6903], ["O", 0.7381, 0.3387, 0.7491], ["O", 0.8321, 0.7954, 0.6768], ["Si", 0.4663, 0.8339, 0.6986], ["O", 0.968, 0.9935, 0.964], ["O", 0.3354, 0.125, 0.6914], ["Nb", 0.0763, 0.6783, 0.7823], ["O", 0.5884, 0.9818, 0.8892], ["O", 0.3562, 0.8832, 0.6852], ["O", 0.3125, 0.14, 0.6334], ["Nb", 0.2983, 0.9921, 0.6611], ["O", 0.8831, 0.4793, 0.9188], ["O", 0.2367, 0.724, 0.8673], ["Nb", 0.1985, 0.8436, 0.8872], ["O", 0.0861, 0.941, 0.6751], ["Nb", 0.2894, 0.6084, 0.8396], ["Si", 0.5237, 0.0914, 0.891], ["Nb", 0.5792, 0.5814, 0.8078], ["O", 0.0067, 0.5001, 0.967], ["O", 0.0636, 0.8628, 0.8601], ["Si", 0.9452, 0.9646, 0.6675], ["O", 0.6678, 0.5687, 0.8407], ["Si", 0.89, 0.6312, 0.9298], ["O", 0.7948, 0.9563, 0.9169], ["Si", 0.089, 0.6054, 0.7141], ["O", 0.529, 0.5454, 0.9628], ["Si", 0.6975, 0.3569, 0.6702], ["O", 0.1919, 0.8398, 0.9669], ["O", 0.4447, 0.8235, 0.7342], ["Nb", 0.9474, 0.7107, 0.6642], ["O", 0.5127, 0.1436, 0.9233], ["O", 0.6687, 0.339, 0.6351], ["O", 0.1462, 0.8284, 0.6336], ["O", 0.4971, 0.5373, 0.6346], ["Si", 0.3323, 0.8378, 0.953], ["Nb", 0.6536, 0.8417, 0.8875], ["O", 0.0733, 0.6983, 0.7405], ["O", 0.1017, 0.3173, 0.736], ["Si", 0.1876, 0.4058, 0.7064], ["O", 0.9421, 0.7133, 0.8067], ["O", 0.9726, 0.9949, 0.6327], ["O", 0.9543, 0.4441, 0.7183], ["O", 0.8061, 0.1426, 0.7274], ["O", 0.6813, 0.8543, 0.9664], ["O", 0.4977, 0.8635, 0.7915], ["Si", 0.7719, 0.1099, 0.6931], ["O", 0.0339, 0.7607, 0.9147], ["O", 0.4419, 0.2844, 0.7387], ["O", 0.8723, 0.661, 0.9644], ["O", 0.6373, 0.8188, 0.6331], ["O", 0.5902, 0.4569, 0.7824], ["Si", 0.6063, 0.8745, 0.8168], ["O", 0.1392, 0.3385, 0.9621], ["O", 0.5195, 0.7786, 0.8467], ["O", 0.09, 0.6868, 0.6847], ["O", 0.1633, 0.3395, 0.6299], ["Nb", 0.8847, 0.7167, 0.8459], ["O", 0.5639, 0.3581, 0.6867], ["O", 0.6479, 0.2481, 0.877], ["O", 0.3591, 0.1851, 0.9638], ["Nb", 0.9268, 0.3109, 0.7489], ["O", 0.834, 0.1434, 0.9636], ["Nb", 0.0392, 0.4057, 0.9344], ["O", 0.3904, 0.5358, 0.8128], ["O", 0.227, 0.5742, 0.7133], ["O", 0.8777, 0.2041, 0.6331], ["O", 0.4947, 0.069, 0.7582], ["O", 0.1731, 0.6364, 0.8137], ["Si", 0.4905, 0.6799, 0.6472], ["O", 0.6383, 0.2356, 0.8052], ["O", 0.7058, 0.039, 0.8277], ["O", 0.3184, 0.3726, 0.6998], ["Si", 0.7661, 0.2019, 0.8136], ["O", 0.1832, 0.5393, 0.9167], ["O", 0.9948, 0.4845, 0.7757], ["Si", 0.5018, 0.2618, 0.9426], ["O", 0.8474, 0.6643, 0.629], ["O", 0.5377, 0.6667, 0.9089], ["Nb", 0.5724, 0.2699, 0.7664], ["O", 0.4556, 0.9987, 0.6343], ["O", 0.3341, 0.6947, 0.9656], ["Nb", 0.846, 0.3706, 0.877], ["O", 0.3649, 0.0285, 0.8763], ["O", 0.3464, 0.6696, 0.6318], ["O", 0.8673, 0.3135, 0.8394], ["O", 0.4977, 0.3822, 0.9211], ["O", 0.8993, 0.0744, 0.6815], ["O", 0.8229, 0.5218, 0.677], ["Si", 0.8225, 0.9901, 0.9511], ["O", 0.7878, 0.825, 0.8648], ["O", 0.0126, 0.4827, 0.6326], ["O", 0.19, 0.4506, 0.8583]]}, "structure_after_r2scan": {"lattice_angstrom": [[9.228, 5.328, 0.0], [-9.228, 5.328, 0.0], [0.0, 0.0, 45.888]], "sites_fractional": [["Si", 1.0, 0.4962, 0.5966], ["Si", 0.1606, 0.8306, 0.5973], ["Si", 0.993, 0.9977, 0.5974], ["Si", 0.1676, 0.3335, 0.5944], ["Si", 0.3316, 0.6663, 0.596], ["Si", 0.3271, 0.1609, 0.5981], ["Si", 0.4977, 0.5028, 0.5982], ["Si", 0.6612, 0.832, 0.5971], ["Si", 0.4904, 0.9985, 0.599], ["Si", 0.6647, 0.3327, 0.5991], ["Si", 0.8328, 0.6646, 0.5944], ["Si", 0.8372, 0.1706, 0.5976], ["C", 0.1639, 0.6657, 0.584], ["C", 0.3275, 0.997, 0.5831], ["C", 0.163, 0.1632, 0.5837], ["C", 0.3336, 0.5006, 0.5824], ["C", 0.497, 0.8354, 0.5834], ["C", 0.4968, 0.3328, 0.5859], ["C", 0.6651, 0.6662, 0.5834], ["C", 0.8284, 0.9995, 0.5842], ["C", 0.6643, 0.1653, 0.5859], ["C", 0.8316, 0.4954, 0.5835], ["C", 0.998, 0.8344, 0.5829], ["C", 0.9998, 0.3329, 0.5816], ["Si", 0.1663, 0.6666, 0.5424], ["Si", 0.3321, 0.9991, 0.5425], ["Si", 0.166, 0.1653, 0.5424], ["Si", 0.3339, 0.5002, 0.5419], ["Si", 0.4996, 0.8344, 0.5425], ["Si", 0.4994, 0.3334, 0.5434], ["Si", 0.6659, 0.6664, 0.5423], ["Si", 0.832, 0.9999, 0.5426], ["Si", 0.6661, 0.166, 0.5434], ["Si", 0.8328, 0.4981, 0.5423], ["Si", 0.0004, 0.8343, 0.5421], ["Si", 0.9996, 0.3333, 0.5416], ["C", 0.1667, 0.5, 0.5287], ["C", 0.3333, 0.8333, 0.5287], ["C", 0.1667, 1.0, 0.5287], ["C", 0.3333, 0.3333, 0.5287], ["C", 0.5, 0.6667, 0.5287], ["C", 0.5, 0.1667, 0.5287], ["C", 0.6667, 0.5, 0.5287], ["C", 0.8333, 0.8333, 0.5287], ["C", 0.6667, 1.0, 0.5287], ["C", 0.8333, 0.3333, 0.5287], ["C", 0.0, 0.6667, 0.5287], ["C", 0.0, 0.1667, 0.5287], ["Si", 0.1667, 0.5, 0.4875], ["Si", 0.3333, 0.8333, 0.4875], ["Si", 0.1667, 1.0, 0.4875], ["Si", 0.3333, 0.3333, 0.4875], ["Si", 0.5, 0.6667, 0.4875], ["Si", 0.5, 0.1667, 0.4875], ["Si", 0.6667, 0.5, 0.4875], ["Si", 0.8333, 0.8333, 0.4875], ["Si", 0.6667, 1.0, 0.4875], ["Si", 0.8333, 0.3333, 0.4875], ["Si", 0.0, 0.6667, 0.4875], ["Si", 0.0, 0.1667, 0.4875], ["C", 0.1667, 0.6667, 0.4737], ["C", 0.3333, 0.0, 0.4737], ["C", 0.1667, 0.1667, 0.4737], ["C", 0.3333, 0.5, 0.4737], ["C", 0.5, 0.8333, 0.4737], ["C", 0.5, 0.3333, 0.4737], ["C", 0.6667, 0.6667, 0.4737], ["C", 0.8333, 0.0, 0.4737], ["C", 0.6667, 0.1667, 0.4737], ["C", 0.8333, 0.5, 0.4737], ["C", 0.0, 0.8333, 0.4737], ["C", 0.0, 0.3333, 0.4737], ["Si", 0.1667, 0.6667, 0.4326], ["Si", 0.3333, 0.0, 0.4326], ["Si", 0.1667, 0.1667, 0.4326], ["Si", 0.3333, 0.5, 0.4326], ["Si", 0.5, 0.8333, 0.4326], ["Si", 0.5, 0.3333, 0.4326], ["Si", 0.6667, 0.6667, 0.4326], ["Si", 0.8333, 0.0, 0.4326], ["Si", 0.6667, 0.1667, 0.4326], ["Si", 0.8333, 0.5, 0.4326], ["Si", 0.0, 0.8333, 0.4326], ["Si", 0.0, 0.3333, 0.4326], ["C", 1.0, 0.5, 0.419], ["C", 0.1667, 0.8333, 0.419], ["C", 0.0, 0.0, 0.419], ["C", 0.1667, 0.3333, 0.419], ["C", 0.3333, 0.6667, 0.419], ["C", 0.3333, 0.1667, 0.419], ["C", 0.5, 0.5, 0.419], ["C", 0.6667, 0.8333, 0.419], ["C", 0.5, 1.0, 0.419], ["C", 0.6667, 0.3333, 0.419], ["C", 0.8333, 0.6667, 0.419], ["C", 0.8333, 0.1667, 0.419], ["Si", 1.0, 0.5, 0.3777], ["Si", 0.1667, 0.8333, 0.3777], ["Si", 0.0, 0.0, 0.3777], ["Si", 0.1667, 0.3333, 0.3777], ["Si", 0.3333, 0.6667, 0.3777], ["Si", 0.3333, 0.1667, 0.3777], ["Si", 0.5, 0.5, 0.3777], ["Si", 0.6667, 0.8333, 0.3777], ["Si", 0.5, 1.0, 0.3777], ["Si", 0.6667, 0.3333, 0.3777], ["Si", 0.8333, 0.6667, 0.3777], ["Si", 0.8333, 0.1667, 0.3777], ["C", 0.1667, 0.6667, 0.364], ["C", 0.3333, 0.0, 0.364], ["C", 0.1667, 0.1667, 0.364], ["C", 0.3333, 0.5, 0.364], ["C", 0.5, 0.8333, 0.364], ["C", 0.5, 0.3333, 0.364], ["C", 0.6667, 0.6667, 0.364], ["C", 0.8333, 0.0, 0.364], ["C", 0.6667, 0.1667, 0.364], ["C", 0.8333, 0.5, 0.364], ["C", 0.0, 0.8333, 0.364], ["C", 0.0, 0.3333, 0.364], ["H", 0.1667, 0.6667, 0.3407], ["H", 0.3333, 0.0, 0.3407], ["H", 0.1667, 0.1667, 0.3407], ["H", 0.3333, 0.5, 0.3407], ["H", 0.5, 0.8333, 0.3407], ["H", 0.5, 0.3333, 0.3407], ["H", 0.6667, 0.6667, 0.3407], ["H", 0.8333, 0.0, 0.3407], ["H", 0.6667, 0.1667, 0.3407], ["H", 0.8333, 0.5, 0.3407], ["H", 0.0, 0.8333, 0.3407], ["H", 0.0, 0.3333, 0.3407], ["Si", 0.0042, 0.5003, 0.0018], ["Si", 0.1716, 0.8354, 0.0018], ["Si", 0.9991, 0.9989, 0.9995], ["Si", 0.1655, 0.3336, 0.9979], ["Si", 0.3349, 0.669, 0.0009], ["Si", 0.34, 0.1699, 0.9992], ["Si", 0.509, 0.509, 0.9979], ["Si", 0.6698, 0.8348, 0.0017], ["Si", 0.5008, 0.9976, 0.0017], ["Si", 0.6667, 0.3347, 0.9997], ["Si", 0.8447, 0.6656, 0.9985], ["Si", 0.8354, 0.1641, 1.0], ["C", 0.1688, 0.6674, 0.0153], ["C", 0.3371, 0.0041, 0.0147], ["C", 0.1693, 0.1672, 0.0113], ["C", 0.3364, 0.5006, 0.0114], ["C", 0.5028, 0.8323, 0.0151], ["C", 0.5026, 0.3387, 0.0131], ["C", 0.6755, 0.669, 0.0127], ["C", 0.836, 0.001, 0.015], ["C", 0.669, 0.1675, 0.0125], ["C", 0.8347, 0.4978, 0.0137], ["C", 0.0037, 0.8352, 0.0131], ["C", 0.0008, 0.331, 0.0138], ["Si", 0.167, 0.6667, 0.0555], ["Si", 0.3338, 0.0011, 0.0552], ["Si", 0.167, 0.1667, 0.0539], ["Si", 0.3338, 0.4997, 0.054], ["Si", 0.5003, 0.8329, 0.0555], ["Si", 0.5003, 0.3347, 0.0544], ["Si", 0.6685, 0.6666, 0.0544], ["Si", 0.8339, 0.0004, 0.0554], ["Si", 0.6673, 0.167, 0.0545], ["Si", 0.8329, 0.4994, 0.0548], ["Si", 0.0002, 0.8336, 0.0546], ["Si", 0.9999, 0.3323, 0.0548], ["C", 0.1667, 0.5, 0.0685], ["C", 0.3333, 0.8333, 0.0685], ["C", 0.1667, 1.0, 0.0685], ["C", 0.3333, 0.3333, 0.0685], ["C", 0.5, 0.6667, 0.0685], ["C", 0.5, 0.1667, 0.0685], ["C", 0.6667, 0.5, 0.0685], ["C", 0.8333, 0.8333, 0.0685], ["C", 0.6667, 1.0, 0.0685], ["C", 0.8333, 0.3333, 0.0685], ["C", 0.0, 0.6667, 0.0685], ["C", 0.0, 0.1667, 0.0685], ["Si", 0.1667, 0.5, 0.1097], ["Si", 0.3333, 0.8333, 0.1097], ["Si", 0.1667, 1.0, 0.1097], ["Si", 0.3333, 0.3333, 0.1097], ["Si", 0.5, 0.6667, 0.1097], ["Si", 0.5, 0.1667, 0.1097], ["Si", 0.6667, 0.5, 0.1097], ["Si", 0.8333, 0.8333, 0.1097], ["Si", 0.6667, 1.0, 0.1097], ["Si", 0.8333, 0.3333, 0.1097], ["Si", 0.0, 0.6667, 0.1097], ["Si", 0.0, 0.1667, 0.1097], ["C", 0.1667, 0.6667, 0.1235], ["C", 0.3333, 0.0, 0.1235], ["C", 0.1667, 0.1667, 0.1235], ["C", 0.3333, 0.5, 0.1235], ["C", 0.5, 0.8333, 0.1235], ["C", 0.5, 0.3333, 0.1235], ["C", 0.6667, 0.6667, 0.1235], ["C", 0.8333, 0.0, 0.1235], ["C", 0.6667, 0.1667, 0.1235], ["C", 0.8333, 0.5, 0.1235], ["C", 0.0, 0.8333, 0.1235], ["C", 0.0, 0.3333, 0.1235], ["Si", 0.1667, 0.6667, 0.1646], ["Si", 0.3333, 0.0, 0.1646], ["Si", 0.1667, 0.1667, 0.1646], ["Si", 0.3333, 0.5, 0.1646], ["Si", 0.5, 0.8333, 0.1646], ["Si", 0.5, 0.3333, 0.1646], ["Si", 0.6667, 0.6667, 0.1646], ["Si", 0.8333, 0.0, 0.1646], ["Si", 0.6667, 0.1667, 0.1646], ["Si", 0.8333, 0.5, 0.1646], ["Si", 0.0, 0.8333, 0.1646], ["Si", 0.0, 0.3333, 0.1646], ["C", 1.0, 0.5, 0.1782], ["C", 0.1667, 0.8333, 0.1782], ["C", 0.0, 0.0, 0.1782], ["C", 0.1667, 0.3333, 0.1782], ["C", 0.3333, 0.6667, 0.1782], ["C", 0.3333, 0.1667, 0.1782], ["C", 0.5, 0.5, 0.1782], ["C", 0.6667, 0.8333, 0.1782], ["C", 0.5, 1.0, 0.1782], ["C", 0.6667, 0.3333, 0.1782], ["C", 0.8333, 0.6667, 0.1782], ["C", 0.8333, 0.1667, 0.1782], ["Si", 1.0, 0.5, 0.2195], ["Si", 0.1667, 0.8333, 0.2195], ["Si", 0.0, 0.0, 0.2195], ["Si", 0.1667, 0.3333, 0.2195], ["Si", 0.3333, 0.6667, 0.2195], ["Si", 0.3333, 0.1667, 0.2195], ["Si", 0.5, 0.5, 0.2195], ["Si", 0.6667, 0.8333, 0.2195], ["Si", 0.5, 1.0, 0.2195], ["Si", 0.6667, 0.3333, 0.2195], ["Si", 0.8333, 0.6667, 0.2195], ["Si", 0.8333, 0.1667, 0.2195], ["C", 0.1667, 0.6667, 0.2332], ["C", 0.3333, 0.0, 0.2332], ["C", 0.1667, 0.1667, 0.2332], ["C", 0.3333, 0.5, 0.2332], ["C", 0.5, 0.8333, 0.2332], ["C", 0.5, 0.3333, 0.2332], ["C", 0.6667, 0.6667, 0.2332], ["C", 0.8333, 0.0, 0.2332], ["C", 0.6667, 0.1667, 0.2332], ["C", 0.8333, 0.5, 0.2332], ["C", 0.0, 0.8333, 0.2332], ["C", 0.0, 0.3333, 0.2332], ["H", 0.1667, 0.6667, 0.2565], ["H", 0.3333, 0.0, 0.2565], ["H", 0.1667, 0.1667, 0.2565], ["H", 0.3333, 0.5, 0.2565], ["H", 0.5, 0.8333, 0.2565], ["H", 0.5, 0.3333, 0.2565], ["H", 0.6667, 0.6667, 0.2565], ["H", 0.8333, 0.0, 0.2565], ["H", 0.6667, 0.1667, 0.2565], ["H", 0.8333, 0.5, 0.2565], ["H", 0.0, 0.8333, 0.2565], ["H", 0.0, 0.3333, 0.2565], ["O", 0.9277, 0.2672, 0.9037], ["O", 0.748, 0.6126, 0.9177], ["Si", 0.0284, 0.3427, 0.6451], ["O", 0.4807, 0.9744, 0.9665], ["Si", 0.413, 0.2783, 0.7053], ["O", 0.9163, 0.5567, 0.8619], ["O", 0.6498, 0.3339, 0.9639], ["O", 0.7404, 0.2316, 0.6791], ["O", 0.4667, 0.6867, 0.6809], ["O", 0.8539, 0.1819, 0.7849], ["O", 0.3271, 0.846, 0.9191], ["Si", 0.4293, 0.8813, 0.7625], ["O", 0.269, 0.8247, 0.7757], ["O", 0.6472, 0.7224, 0.8047], ["Si", 0.5806, 0.5481, 0.928], ["O", 0.0719, 0.351, 0.6788], ["O", 0.6202, 0.9537, 0.6879], ["O", 0.7394, 0.3345, 0.7556], ["O", 0.8336, 0.7903, 0.677], ["Si", 0.4641, 0.8241, 0.6971], ["O", 0.9691, 0.99, 0.9638], ["O", 0.3387, 0.1154, 0.692], ["Nb", 0.0846, 0.6594, 0.783], ["O", 0.5937, 0.9768, 0.8877], ["O", 0.3508, 0.8691, 0.6838], ["O", 0.3114, 0.1356, 0.6334], ["Nb", 0.3003, 0.9877, 0.6604], ["O", 0.9038, 0.4809, 0.9181], ["O", 0.2422, 0.7259, 0.8679], ["Nb", 0.2088, 0.8502, 0.8878], ["O", 0.0879, 0.9389, 0.6747], ["Nb", 0.2619, 0.5772, 0.8457], ["Si", 0.5411, 0.0969, 0.8902], ["Nb", 0.5462, 0.5275, 0.8185], ["O", 0.0154, 0.502, 0.9669], ["O", 0.0655, 0.8549, 0.8599], ["Si", 0.9456, 0.9595, 0.6673], ["O", 0.6748, 0.5438, 0.8462], ["Si", 0.8995, 0.626, 0.9296], ["O", 0.7979, 0.9495, 0.9167], ["Si", 0.0795, 0.5883, 0.7151], ["O", 0.5348, 0.5409, 0.9623], ["Si", 0.694, 0.3513, 0.6696], ["O", 0.1938, 0.8379, 0.9666], ["O", 0.4457, 0.8094, 0.7325], ["Nb", 0.9477, 0.7047, 0.6646], ["O", 0.5224, 0.1419, 0.9227], ["O", 0.6663, 0.3358, 0.6346], ["O", 0.1471, 0.8231, 0.6338], ["O", 0.4958, 0.5313, 0.6339], ["Si", 0.3347, 0.8359, 0.9534], ["Nb", 0.6586, 0.8356, 0.8873], ["O", 0.0651, 0.6798, 0.7422], ["O", 0.0898, 0.296, 0.7353], ["Si", 0.1819, 0.3905, 0.7068], ["O", 0.9516, 0.693, 0.8075], ["O", 0.9708, 0.9908, 0.6326], ["O", 0.9421, 0.4285, 0.7194], ["O", 0.793, 0.1317, 0.7265], ["O", 0.6817, 0.8527, 0.9661], ["O", 0.5056, 0.8432, 0.789], ["Si", 0.7662, 0.1017, 0.6919], ["O", 0.0405, 0.761, 0.9143], ["O", 0.45, 0.2751, 0.7394], ["O", 0.8784, 0.6587, 0.9639], ["O", 0.6361, 0.8131, 0.6328], ["O", 0.5418, 0.396, 0.7927], ["Si", 0.5908, 0.833, 0.8167], ["O", 0.1449, 0.3344, 0.9625], ["O", 0.5043, 0.7524, 0.8473], ["O", 0.0843, 0.6764, 0.6865], ["O", 0.1633, 0.3391, 0.6298], ["Nb", 0.8924, 0.7001, 0.8463], ["O", 0.5614, 0.3522, 0.6864], ["O", 0.6724, 0.2501, 0.8772], ["O", 0.3636, 0.1803, 0.9634], ["Nb", 0.9189, 0.2925, 0.7495], ["O", 0.836, 0.1406, 0.9634], ["Nb", 0.0484, 0.403, 0.9353], ["O", 0.359, 0.4705, 0.8319], ["O", 0.2177, 0.5571, 0.7146], ["O", 0.8778, 0.2008, 0.6328], ["O", 0.4942, 0.0513, 0.7567], ["O", 0.2063, 0.6268, 0.813], ["Si", 0.4895, 0.673, 0.6465], ["O", 0.6223, 0.1845, 0.8064], ["O", 0.71, 0.9956, 0.8261], ["O", 0.3139, 0.3574, 0.7012], ["Si", 0.7559, 0.1582, 0.8136], ["O", 0.1952, 0.5254, 0.9156], ["O", 0.0169, 0.4678, 0.7765], ["Si", 0.5072, 0.257, 0.9424], ["O", 0.85, 0.6622, 0.6292], ["O", 0.5444, 0.6584, 0.9082], ["Nb", 0.5634, 0.2447, 0.7696], ["O", 0.4572, 0.9975, 0.634], ["O", 0.3353, 0.6923, 0.9655], ["Nb", 0.8796, 0.3603, 0.8752], ["O", 0.3785, 0.0319, 0.876], ["O", 0.347, 0.6663, 0.6314], ["O", 0.8574, 0.268, 0.8391], ["O", 0.4995, 0.375, 0.9206], ["O", 0.8958, 0.0671, 0.6815], ["O", 0.8205, 0.515, 0.6766], ["Si", 0.824, 0.9871, 0.9511], ["O", 0.7844, 0.8121, 0.8639], ["O", 0.0115, 0.4796, 0.6327], ["O", 0.0963, 0.4381, 0.8612]]}, "definitions": "The barrier for holes is the channel's valence edge less the insulator's, and that for electrons is the insulator's conduction edge less the channel's. By our own rule, the glass's valence edge passes over one filled level for every 20 anions, which in oxides usually puts it 0.2 to 0.7 eV under the highest, and with nitrogen can put it further. Its conduction edge passes over up to as many empty levels that are spread over fewer than ten atoms.", "run_times": ["r²SCAN and HSE06 on the channel's crystal (8 atoms): 8 s on 16 vCPUs (Intel Xeon).", "melt, quench and vibrations of the glass with PET-MAD, 6 runs (112 atoms): 2,250 to 2,415 s each on 4 vCPUs (AMD EPYC).", "r²SCAN relaxation of the glass in the DFT code, 6 runs (112 atoms): 151 to 645 s each on 16 vCPUs (AMD EPYC, Intel Xeon).", "levels of the glass in the DFT code, once with HSE06 and twice with dielectric-dependent PBE0, 6 runs (112 atoms): 336 to 1,456 s each on 16 vCPUs (AMD EPYC, Intel Xeon).", "melt and quench of the insulator on the channel with PET-MAD, 10 runs (276 atoms): 1,371 to 2,962 s each on 16 vCPUs (AMD EPYC).", "r²SCAN relaxation of the stack in the DFT code, 10 runs (372 atoms): 212 to 426 s each on 16 vCPUs (Intel Xeon)."]}